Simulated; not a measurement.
{"formula": "WP2O7", "space_group": "P2_1", "property": "effective masses", "method": {"name": "r²SCAN+U without spin–orbit coupling or phonons, as the bare bands' conductivity masses, averaged over each edge's carriers at 300 K", "program": "The DFT code and BoltzTraP2 26.3.1"}, "notes": ["A carrier's mass is the harmonic mean over directions.", "The distance to the next band is the least at one k-point, among the states within 0.1 eV of the edge.", "A density-of-states mass is that of one band with both spins which would hold as many carriers.", "Spin–orbit coupling on its heavy atoms can change the masses markedly.", "The moments are held in their order, which a real crystal may have lost at 300 K. Another order, even of nearly the same energy, can halve or double a heavy mass.", "Values are capped at 50 mₑ. A heavier mass is only rough, and the interpolation's noise can make it far too light.", "These masses can depend strongly on the U, and with the same U two codes differed by a quarter in one of our tests. Real carriers in such a crystal may hop as small polarons, which are left out.", "Coordinates of k are in the reciprocal axes of the conventional cell.", "The remaining notes are on the crystal's structure and ground state.", "The gap in r²SCAN+U may be too narrow, but a U on Mo or W can also open a gap in a crystal that is really a metal.", "The magnetic orders were compared without spin–orbit coupling, which is strong on W, and can change which is lowest.", "r²SCAN+U can choose the wrong magnetic order, or give one to a crystal that really has none."], "caution": "Some of these results are doubtful; see the notes after them.", "structure": {"cell": {"a": 4.927, "b": 8.355, "c": 7.032, "beta": 106.75}, "sites": [["W", "2a", 0.219, 0, 0.2288], ["P", "2a", 0.2359, 0.7363, 0.6109], ["P", "2a", 0.3852, 0.3106, 0.0026], ["O", "2a", -0.0089, 0.6797, 0.6843], ["O", "2a", 0.1349, 0.838, 0.4294], ["O", "2a", 0.1475, 0.4328, 0.9628], ["O", "2a", 0.2869, 0.1399, 0.004], ["O", "2a", 0.4233, 0.8534, 0.7788], ["O", "2a", 0.4245, 0.5955, 0.5889], ["O", "2a", 0.4342, 0.8273, 0.14]], "relaxed_in": "r²SCAN+U (U = 3 eV on W)", "starting_structure": "a calculated one from the Alexandria database"}, "values": {"electron_mass_mₑ": 8.3, "electron_masses_by_direction_mₑ": {"along a": 3.2, "along b": 22, "normal to the ab plane": "over 50"}, "electron_density_of_states_mass_mₑ": 7.8, "effective_density_of_conduction_states_at_300_K_per_cm3": 5.4e+20, "conduction_bottom_at": "zone-boundary point k = (0, 0, 0.5)", "distance_to_the_next_conduction_band_of_its_spin_eV": 0.0, "distance_to_the_conduction_bottom_of_the_other_spin_eV": 0.99, "hole_mass_mₑ": 11, "hole_masses_by_direction_mₑ": {"along b": 6.7, "at 9° from a": 11, "at 9° from the normal to the ab plane": 26}, "hole_density_of_states_mass_mₑ": 7.2, "effective_density_of_valence_states_at_300_K_per_cm3": 4.9e+20, "valence_top_at": "zone-boundary point k = (0.5, 0, 0)", "distance_to_the_next_valence_band_of_its_spin_eV": 0.0, "distance_to_the_valence_top_of_the_other_spin_eV": 2.11}, "ground_state": {"method": "r²SCAN+U", "program": "dft", "energy_above_hull_meV_per_atom": 0, "magnetic_order": "ferromagnetic", "kind_of_order_is_decided_in_this_method": false}, "notes_on_the_results": {"notes": ["Electrons, whose edge lies at the zone-boundary point k = (0, 0, 0.5): 3.21 mₑ along a, 21.9 along b and 320 normal to the ab plane, with a harmonic mean of 8.33. Their density-of-states mass, that of one band with both spins which would hold as many carriers as all their valleys do, is 7.76 mₑ. At the edge's own wavevector, the next band of its spin lies 0.07 eV higher. Among the states within 0.1 eV of the edge, that vertical distance falls to zero. The other spin's edge lies about 0.99 eV higher.", "The remaining notes are on the crystal's structure and ground state.", "The magnetic order is undecided, since the lowest states are too close to rank with confidence.", "The gap depends on the order: in r²SCAN+U and on the same k-points, another state, with opposed spins and no net moment, has a gap that is 0.08 eV wider."], "on_the_method": {"known_error": "We have no test on magnets or on bands as narrow as its electrons' and holes', whose masses depend strongly on the functional and the U, and whose real carriers often hop as small polarons."}}, "run_times": {"this_property": ["r²SCAN+U single point with band energies, 6 runs (20 atoms, 192 k-points, spin-polarised): from 32 s (bands at 1 k-point) to 87 s (bands at 320 k-points) on 16 vCPUs (AMD EPYC), summing to 5.9 min.", "BoltzTraP2, band interpolation and Boltzmann transport (20 atoms, 6 bands, 429 irreducible k-points): 7 s on 4 vCPUs (Intel Xeon).", "Together these used 95 vCPU-minutes."]}}